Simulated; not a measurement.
{"formula": "Cu2O", "space_group": "I4_1/amd", "property": "surface energy and band edges", "of": {"face": "(1 1 2)", "termination": "Cu, with O at 1.03 Å beneath it as cut"}, "method": {"name": "r²SCAN on a slab, with HSE06 for the band edges that are marked so", "program": "dft", "known_error": "In our tests on ten faces, ionisation energies were on average 0.4 eV off in HSE06 and 0.8 in r²SCAN, and up to 1.1 and 1.7 too low (MgO), and seven faces' affinities 0.3 and 0.4 eV off on average, and up to 0.9 and 1.2; the surface energy is untested."}, "notes": ["The band edges are the crystal's own, and leave out the face's states in the gap.", "The slab is bare and stoichiometric. A learned potential (PET-OMat) chose its cut and starting positions, from which r²SCAN relaxed it, with its middle held. A reconstruction may have been missed.", "The remaining notes are on the crystal's structure and ground state.", "r²SCAN binds monovalent Cu in oxides too weakly against divalent Cu and the metal, by about 0.1 eV for each Cu atom in our test against measurement. So it makes Cu₂O unstable against CuO and Cu, though the real one is stable.", "r²SCAN puts Cu's and Ag's filled d levels too high, so such a compound's gap is typically 0.8 to 1.5 eV too narrow, and can close."], "caution": "Some of these results are doubtful; see the notes after them.", "structure": {"origin_choice": 2, "cell": {"a": 3.702, "c": 10.151}, "sites": [["Cu", "8e", 0, 0.25, 0.1538], ["O", "4a", 0, 0.75, 0.125]], "relaxed_in": "r²SCAN", "starting_structure": "a calculated one from the Open Quantum Materials Database", "slab": {"atoms": 48, "thickness_A": 18.6, "surface_cell": {"a": 5.24, "b": 5.71, "gamma": 90.0}}}, "values": {"surface_energy_J_per_m2": 0.49, "ionisation_energy_eV": 5.58, "electron_affinity_eV": 5.21, "ionisation_energy_hse06_eV": 6.41, "electron_affinity_hse06_eV": 5.04, "gap_at_face_eV": 0.24, "filled_surface_states_above_valence_top_eV": 0.12, "tensile_surface_stress_averaged_over_directions_N_per_m": 0.9, "outer_atoms_move_out_from_slab_middle_A": {"Cu": -0.56}}, "measured": ["Measured on Cu2O (cuprite, Pn-3m): electron affinity 3.1 eV (300 K, approximate).", "Measured on Cu2O (cuprite, Pn-3m): electron affinity 3.2 eV.", "Measured on Cu2O (cuprite, Pn-3m): electron affinity 3.1 eV (300 K, approximate value).", "Measured on Cu2O (Pn-3m): ionisation energy 5.15 eV (photoemission threshold)."], "ground_state": {"method": "r²SCAN", "program": "dft", "energy_above_hull_meV_per_atom": 126, "magnetic_order": "none"}, "notes_on_the_results": {"notes": ["Relaxing forms new Cu–O bonds of 1.81 Å in place of severed ones.", "It moves Cu atoms by up to 2.0 Å, so the values are of a face that has rearranged, and may no longer end as it was cut.", "The cut breaks 13.4 Cu–O (1.87 Å) bonds per nm², besides 33.5 Cu–Cu (2.68 to 2.69 Å) contacts, for the two new faces together.", "The remaining notes are on the crystal's structure and ground state.", "The crystal's relaxation began in space group P4_32_12 with 12 atoms in the primitive cell, and ended within 0.03 Å of the higher symmetry of space group I4_1/amd.", "Another structure of this formula, a measured one (COD 9007497) in space group Pn-3m, lies 100 meV per atom below the crystal."]}, "run_times": {"this_property": ["The learned potential PET-OMat, first guess at the structure, which DFT may not use (6 atoms): 10 s on 4 vCPUs (AMD EPYC).", "The learned potential PET-OMat, screening and relaxations of candidate slabs, 3 runs (at most 128 atoms): from 87 s (1 face) to 6.6 min (12 faces) on 16 vCPUs (AMD EPYC), summing to 11 min.", "r²SCAN relaxation in a fixed cell, 6 runs (cell with vacuum): from 9 s (18 atoms, 36 k-points, 5 steps) to 37 s (48 atoms, 20 k-points, 6 steps) on 16 vCPUs (AMD EPYC), summing to 2.2 min.", "r²SCAN single point, 8 runs: from 8 s (6 atoms, 448 k-points) to 65 s (24 atoms, 64 k-points, cell with vacuum) on 4 vCPUs, summing to 3.9 min.", "r²SCAN single point, 4 runs (cell with vacuum): from 21 s (30 atoms, 30 k-points) to 58 s (48 atoms, 30 k-points) on 16 vCPUs, summing to 2.2 min.", "r²SCAN single point with band energies, 3 runs (cell with vacuum): from 14 s (24 atoms, 64 k-points, bands at 39 k-points) to 64 s (42 atoms, 64 k-points, bands at 43 k-points) on 16 vCPUs, summing to 2.2 min.", "r²SCAN single point with band energies (6 atoms, 243 k-points, bands at 1 k-point): 5 s on 4 vCPUs (AMD EPYC).", "HSE06 single point with band energies (6 atoms, 243 k-points, bands at 4 k-points): 21 s on 16 vCPUs (AMD EPYC).", "HSE06 single point, 3 runs (cell with vacuum): from 23 s (18 atoms, 25 k-points) to 2.4 min (30 atoms, 12 k-points) on 16 vCPUs, summing to 3.6 min.", "Together these used 5.9 vCPU-hours.", "These runs were for 3 cuts of its faces together."]}}